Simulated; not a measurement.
{"material": "amorphous Zr₄₁Ca₂₇Hf₂₃Cu₉", "nominal_atomic_percent": {"Ca": 27.0, "Cu": 9.0, "Hf": 23.0, "Zr": 41.0}, "how_its_cells_were_made": "The learned potential PET-MAD-S 1.6 cooled 6 melts of about 100 atoms (starting temperature 2400 to 2700 K) at 27 to 30 K/ps, with its pressure corrected to DFT's, to 45% of their starting temperature, and then to 300 K in a few ps. VASP, in r²SCAN at one k-point, without spin, then relaxed each glass's atoms and volume at 0 K. So fast a quench leaves more disorder than a real glass has, and the composition may really crystallise or unmix.", "caution": "Some of these results are doubtful; see the notes after them.", "cell": "Number 6 of 6. One cell's values scatter about the glass's.", "atoms_in_the_cell": {"Ca": 27, "Cu": 10, "Hf": 23, "Zr": 41}, "structure": {"method": "A learned potential's quench, relaxed in r²SCAN by VASP.", "cubic_cell_side_angstrom": 13.83, "positions_angstrom": {"Ca": [[1.53, 0.11, 0.47], [0.33, 11.79, 7.63], [1.1, 10.35, 3.54], [13.18, 6.24, 3.74], [10.89, 0.18, 1.97], [9.89, 3.42, 0.56], [11.7, 2.83, 5.19], [12.53, 5.56, 12.77], [11.29, 7.86, 1.24], [0.03, 8.74, 11.83], [7.01, 4.03, 6.36], [12.35, 9.45, 5.52], [2.82, 10.6, 0.57], [8.39, 7.27, 6.55], [12.84, 1.25, 8.45], [12.8, 11.14, 0.7], [11.17, 13.15, 12.12], [10.55, 12.81, 6.13], [8.2, 1.92, 3.87], [3.57, 8.05, 11.71], [0.54, 12.14, 11.07], [0.03, 13.68, 4.36], [11.5, 6.22, 6.83], [13.26, 2.13, 12.07], [1.74, 7.23, 1.34], [9.23, 5.55, 3.53], [13.42, 3.08, 1.77]], "Cu": [[10.09, 8.28, 4.03], [2.8, 12.62, 2.97], [5.09, 10.15, 12.92], [6.44, 10.86, 1.05], [1.94, 9.83, 9.63], [7.29, 3.86, 1.77], [10.38, 9.19, 7.53], [2.37, 0.74, 11.33], [2.93, 5.72, 4.0], [5.93, 4.72, 8.91]], "Hf": [[7.73, 12.14, 3.02], [9.47, 0.34, 9.42], [2.18, 1.83, 6.73], [6.1, 7.3, 8.8], [2.88, 13.69, 8.79], [3.23, 7.74, 8.42], [2.43, 9.66, 6.4], [1.8, 4.99, 12.65], [1.68, 6.84, 5.98], [9.44, 6.48, 12.15], [9.11, 11.6, 0.36], [4.17, 4.76, 10.86], [2.64, 4.07, 1.96], [6.62, 8.29, 4.04], [3.16, 12.62, 5.75], [10.45, 10.85, 3.04], [1.27, 3.74, 4.72], [9.87, 3.06, 7.99], [4.22, 3.38, 4.69], [9.95, 3.25, 10.98], [5.39, 8.38, 1.27], [7.55, 8.99, 12.77], [11.39, 10.45, 9.5]], "Zr": [[8.78, 8.43, 9.83], [5.63, 5.67, 3.05], [7.52, 0.63, 0.83], [6.26, 12.18, 6.09], [4.99, 0.97, 6.92], [7.91, 0.75, 7.07], [7.5, 6.34, 0.66], [4.94, 10.87, 3.53], [3.97, 11.12, 8.44], [5.65, 9.41, 6.66], [4.62, 5.28, 0.11], [4.4, 2.15, 9.52], [11.44, 7.39, 9.96], [0.39, 4.42, 7.4], [6.97, 3.65, 12.68], [8.81, 5.48, 9.35], [8.43, 9.11, 1.88], [3.83, 12.2, 11.33], [6.29, 13.32, 9.53], [12.27, 4.47, 9.63], [0.14, 8.4, 8.3], [1.13, 6.08, 9.94], [5.36, 0.99, 12.3], [6.65, 12.21, 12.49], [3.15, 2.7, 13.07], [4.85, 6.55, 6.06], [1.68, 3.14, 9.88], [8.36, 0.96, 12.02], [5.97, 10.03, 10.21], [4.86, 13.13, 1.15], [5.12, 2.39, 1.65], [6.62, 6.39, 11.5], [8.19, 11.06, 8.11], [8.77, 11.39, 10.76], [3.74, 8.26, 3.95], [5.41, 0.17, 4.01], [7.38, 2.53, 9.6], [8.72, 10.21, 5.29], [10.48, 9.46, 12.29], [3.42, 4.54, 7.64], [2.73, 1.38, 3.42]]}}, "density": {"method": "The volume that VASP's r²SCAN gave after the learned potential's quench.", "known_error": "Against 31 measured amorphous metals it was 3% high on average, and its root-mean-square error in a change was 9%.", "g_per_cm3": 6.0}, "resistivity": {"method": "Calculated by the Kubo–Greenwood formula, in r²SCAN without spin, by our plane-wave PAW DFT code, at 500 eV on a shifted 3×3×3 mesh. The formula's delta function is broadened to a half-width of 0.1 eV at 1/e of its height. The conductivity is averaged over the axes. The structure is VASP's relaxed one, with no thermal motion, so the temperature enters only by the Fermi function. Spin–orbit coupling, localisation beyond the cell, and a real sample's impurities, voids and surfaces are left out.", "known_error": "It narrowly missed our bar on 93 measured amorphous metals with under 40% of Mn, Fe and Co. It was about 10% low on average, and the root-mean-square error of the logarithm was 26% (32% among films), against 53% for one constant. By a split made afterwards, the 71 that are based on transition metals give 21% against 28%, with 83% of clearly different pairs in the right order, where our bar is 85%. All ten that measure over 300 µΩ cm came out at 0.4 to 0.7 of that. Only one of the 93 held nitrogen, and none was a boride or phosphide of an early transition metal.", "cautions": ["Some of these results are doubtful; see the notes after them."], "at_300_k_microohm_cm": 208.0, "at_other_broadenings_microohm_cm": {"0.05 eV": 228.0, "0.2 eV": 200.0, "0.4 eV": 191.0}, "notes_on_the_results": {"cautions": ["In this cell, the program found no broadening at which the conductivity is level at 300 K.", "The ten checked alloys that were calculated at over 200 µΩ cm came out at 0.5 to 1.4 of their measured values, and mostly too low."]}}, "density_of_states": {"method": "Our sums over the same levels, in r²SCAN without spin, by our plane-wave PAW DFT code, each broadened by exp(−x²/s²) with s = 0.15 eV, and counting both spins.", "known_error": "It wasn't checked against measurements. A measured Sommerfeld coefficient is larger than the bare one, by the electrons' coupling to vibrations and spins.", "at_the_fermi_level_per_ev_and_atom": 1.0}, "notes_on_the_results": {"caution": ["Some or all of this alloy's cells have partly unmixed, into domains about as wide as a cell. So the values can depend on the cell's size, and needn't be a uniform glass's."]}, "run_times": ["r²SCAN ground state and Kubo–Greenwood sums in our DFT code (101 atoms): 713 s on 16 vCPUs (AMD EPYC)."]}